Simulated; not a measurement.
{"formula": "MgZr2Fe", "space_group": "P4/mmm", "property": "relaxed structure and formation energy", "method": {"name": "r²SCAN", "program": "dft", "known_error": "On magnetic metals in our tests, it missed measured formation enthalpies by 0.08 eV per atom and volumes by 2% on average. Its competing phases and elements may have used any of our builds. Put on one zero, their energies agreed within 0.13 meV per atom in nine of ten, but about one magnetic run in fifty ended in another state."}, "notes": ["A learned potential took the relaxation's first steps, and DFT finished it. No distortion of lower symmetry was looked for, except any that an order of spins or orbitals brings, so the crystal may be unstable against one.", "The hull is built from a list of measured and predicted phases of these elements, in the same method. Most of those were relaxed by a learned potential and then loosely by DFT, which in a few left the potential's cell as it was.", "In our tests the cohesive energies of 22 transition metals missed by 0.4 eV per atom on average, and a compound carries its elements' errors in proportion.", "The states at the Fermi level are averaged over about 0.1 eV.", "The formation energy is relative to hcp Mg, ω-Zr (lower in r²SCAN than its usual form) and ferromagnetic bcc Fe.", "Our list of phases has no other structure of this formula, so none was compared.", "r²SCAN puts the magnetic metals Cr, Fe and Co too low in energy beside many of their compounds, so one that has been made can seem unstable, most of all where that element is among its competing phases. In our tests, the formation energies of CoSb, Co₂P, Zr₂Co, HfCo₂, FeGe, FeSi and Cr₃Si lay about 0.1 to 0.2 eV per atom above measured ones, but those of Pt's alloys with Cr or Fe (CrPt₃, FePt, FePt₃ and Fe₃Pt) lay about as far below.", "r²SCAN can give a metal moments that are too large, or that the real one lacks, and can choose the wrong order."], "values": {"formation_energy_eV_per_atom": 0.02, "energy_above_hull_meV_per_atom": 106, "cohesive_energy_eV_per_atom": 4.42, "band_gap_eV": 0.0, "states_at_fermi_level_per_eV_per_atom": 0.64, "unenhanced_sommerfeld_coefficient_mJ_per_K2_per_mol_of_atoms": 1.5, "density_g_per_cm3": 5.53, "volume_Å3_per_atom": 19.71, "magnetic_order": "ferrimagnetic", "kind_of_order_is_decided_in_this_method": true, "net_moment_μB_per_formula_unit": 0.31, "dimensions_of_bonding": 3, "is_polar": false, "nearest_neighbours_Å": {"Zr–Fe": 2.78, "Mg–Zr": 3.15}, "neighbours": {"Mg": "8 Zr at 3.15 Å and 4 Mg at 3.29 Å", "Zr": "4 Fe at 2.78 Å, 5 Zr (1 at 3.04 and 4 at 3.29 Å) and 4 Mg at 3.15 Å", "Fe": "8 Zr at 2.78 Å [cube]"}, "shortest_distances_of_other_pairs_Å": {"Fe–Fe": 3.29, "Mg–Fe": 3.64}, "lowest_mixture_of_other_formulas": [{"formula": "MgZr", "space_group": "P4/nmm", "share_of_atoms": 0.5, "formation_energy_eV_per_atom": -0.023, "structure_is_from": "OQMD"}, {"formula": "ZrFe2", "space_group": "Fd-3m", "share_of_atoms": 0.375, "formation_energy_eV_per_atom": -0.199, "structure_is_from": "the Materials Project"}, {"formula": "Zr", "share_of_atoms": 0.125}], "energy_above_that_mixture_meV_per_atom": 106}, "structure": {"cell": {"a": 3.291, "c": 7.276}, "sites": [["Mg", "1a", 0, 0, 0], ["Zr", "2h", 0.5, 0.5, 0.2913], ["Fe", "1b", 0, 0, 0.5]], "relaxed_in": "r²SCAN", "before_relaxation": {"source": "a calculated one from the Alexandria database", "space_group": "P4/mmm", "cell": {"a": 3.238, "c": 7.402}, "sites": [["Mg", "1a", 0, 0, 0], ["Zr", "2h", 0.5, 0.5, 0.2921], ["Fe", "1b", 0, 0, 0.5]]}}, "run_times": {"relaxation_and_ground_state": ["The learned potential PET-OMat, first guess at the structure, which DFT may not use (4 atoms): 12 s on 4 vCPUs (Intel Xeon).", "r²SCAN single point, 4 runs (4 atoms, spin-polarised): from 25 s (147 k-points) to 47 s (576 k-points, light settings) on 4 vCPUs (Intel Xeon), summing to 2.2 min.", "r²SCAN relaxation (4 atoms, 486 k-points, spin-polarised, 6 steps): 34 s on 4 vCPUs (Intel Xeon).", "r²SCAN relaxation, 4 runs (spin-polarised): from 10 s (8 atoms, 280 k-points, 6 steps) to 73 s (8 atoms, 1,568 k-points, 4 steps) on 16 vCPUs, summing to 2.2 min.", "r²SCAN single point, 11 runs (light settings): from 7 s (4 atoms, 576 k-points) to 52 s (16 atoms, 144 k-points, spin-polarised) on 4 vCPUs (Intel Xeon), summing to 5.4 min.", "r²SCAN single point, 4 runs (spin-polarised): from 12 s (8 atoms, 1,568 k-points) to 1.8 min (16 atoms, 784 k-points) on 16 vCPUs, summing to 2.8 min.", "r²SCAN single point with band energies (4 atoms, 3,136 k-points, bands at 256 k-points, spin-polarised): 9 s on 16 vCPUs (AMD EPYC).", "Together these used 1.9 vCPU-hours."]}}